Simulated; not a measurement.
{"formula": "FePt2Cu", "space_group": "Pmmm", "property": "relaxed structure and formation energy", "method": {"name": "r²SCAN", "program": "our DFT code", "known_error": "On magnetic metals in our tests, it missed measured formation enthalpies by 0.08 eV per atom and volumes by 2% on average. Its competing phases and elements may have used any of our builds. Put on one zero, their energies agreed within 0.13 meV per atom in nine of ten, but about one magnetic run in fifty ended in another state."}, "notes": ["A learned potential took the relaxation's first steps, and DFT finished it. No distortion of lower symmetry was looked for, except any that an order of spins or orbitals brings, so the crystal may be unstable against one.", "The values with spin–orbit coupling rest on a further run, with no atom moved and the spins started along c. All the others leave it out. In our tests on six compounds, our DFT code and VASP differed by 0.01 eV per atom on average in the coupling's effect on the formation energy.", "The hull is built from a list of measured and predicted phases of these elements, in the same method. Most of those were relaxed by a learned potential and then loosely by DFT, which in a few left the potential's cell as it was.", "In our tests the cohesive energies of 22 transition metals missed by 0.4 eV per atom on average, and a compound carries its elements' errors in proportion.", "The states at the Fermi level are averaged over about 0.1 eV.", "The formation energy is relative to ferromagnetic bcc Fe, fcc Pt and fcc Cu.", "r²SCAN puts the magnetic metals Cr, Fe and Co too low in energy beside many of their compounds, so one that has been made can seem unstable, most of all where that element is among its competing phases. In our tests, the formation energies of CoSb, Co₂P, Zr₂Co, HfCo₂, FeGe, FeSi and Cr₃Si lay about 0.1 to 0.2 eV per atom above measured ones, but those of Pt's alloys with Cr or Fe (CrPt₃, FePt, FePt₃ and Fe₃Pt) lay about as far below.", "r²SCAN can give a metal moments that are too large, or that the real one lacks, and can choose the wrong order."], "structure": {"cell": {"a": 2.77, "b": 3.555, "c": 5.562}, "sites": [["Fe", "1a", 0, 0, 0], ["Pt", "2t", 0.5, 0.5, 0.2511], ["Cu", "1c", 0, 0, 0.5]], "relaxed_in": "r²SCAN", "before_relaxation": {"source": "a calculated one from the Alexandria database", "space_group": "Pmmm", "cell": {"a": 2.766, "b": 3.639, "c": 5.57}, "sites": [["Fe", "1a", 0, 0, 0], ["Pt", "2t", 0.5, 0.5, 0.2505], ["Cu", "1c", 0, 0, 0.5]]}}, "values": {"formation_energy_eV_per_atom": -0.311, "energy_above_hull_meV_per_atom": 16, "cohesive_energy_eV_per_atom": 5.29, "band_gap_eV": 0.0, "states_at_fermi_level_per_eV_per_atom": 0.46, "unenhanced_sommerfeld_coefficient_mJ_per_K2_per_mol_of_atoms": 1.09, "density_g_per_cm3": 15.45, "volume_Å3_per_atom": 13.69, "magnetic_order": "ferromagnetic", "kind_of_order_is_decided_in_this_method": true, "net_moment_μB_per_formula_unit": 4.04, "formation_energy_with_spin_orbit_eV_per_atom": -0.293, "band_gap_with_spin_orbit_eV": 0.0, "states_at_fermi_level_with_spin_orbit_per_eV_per_atom": 0.49, "dimensions_of_bonding": 3, "is_polar": false, "nearest_neighbours_Å": {"Pt–Cu": 2.64, "Fe–Pt": 2.65}, "neighbours": {"Fe": "8 Pt at 2.65 Å, 2 Fe at 2.77 Å and 2 Cu at 2.78 Å [cuboctahedron]", "Pt": "4 Cu at 2.64 Å, 4 Fe at 2.65 Å and 4 Pt (3 at 2.77 and 1 at 2.79 Å) [cuboctahedron]", "Cu": "8 Pt at 2.64 Å, 2 Cu at 2.77 Å and 2 Fe at 2.78 Å [cuboctahedron]"}, "lowest_mixture_of_other_formulas": [{"formula": "Fe4Pt5Cu", "space_group": "P4/mmm", "share_of_atoms": 0.455, "formation_energy_eV_per_atom": -0.317, "structure_is_from": "Alexandria"}, {"formula": "PtCu3", "space_group": "Pm-3m", "share_of_atoms": 0.273, "formation_energy_eV_per_atom": -0.158, "structure_is_from": "the Materials Project"}, {"formula": "FePt3", "space_group": "Pm-3m", "share_of_atoms": 0.273, "formation_energy_eV_per_atom": -0.297, "structure_is_from": "the Materials Project"}], "energy_above_that_mixture_meV_per_atom": -42}, "measured": ["Measured on Pt2FeCu (tulameenite, P4/mmm): density 14.9 g/cm³."], "notes_on_the_results": {"notes": ["The crystal lies 16 meV per atom above another structure of this formula, one from OQMD in space group I4/mmm. That structure has a formation energy of −0.327 eV per atom and 13.7 Å³ per atom, and is listed with 4 atoms in its primitive cell. On its own mesh of k-points, that structure's gap is zero in r²SCAN.", "Another structure of this formula, one from the Materials Project in space group P4/mmm, lies 5 meV per atom above the crystal, which counts as a tie, and has nearly the same volume."]}, "run_times": {"relaxation_and_ground_state": ["The learned potential PET-OMat, first guess at the structure, which DFT may not use (4 atoms): 8 s on 4 vCPUs (Intel Xeon).", "Our DFT code, r²SCAN single point, 15 runs: from 8 s (4 atoms, 180 k-points, spin-polarised) to 24 s (8 atoms, 400 k-points, spin-polarised, light settings) on 4 vCPUs, summing to 4.0 min.", "Our DFT code, r²SCAN single point, 4 runs (spin-polarised): from 13 s (8 atoms, 780 k-points) to 20 s (16 atoms, 420 k-points) on 16 vCPUs, summing to 66 s.", "Our DFT code, r²SCAN relaxation, 7 runs (spin-polarised): from 13 s (4 atoms, 700 k-points, 7 steps) to 67 s (16 atoms, 420 k-points, 5 steps) on 16 vCPUs (AMD EPYC), summing to 3.7 min.", "Our DFT code, r²SCAN single point with band energies (4 atoms, 3,808 k-points, bands at 597 k-points, spin-polarised): 17 s on 16 vCPUs (AMD EPYC).", "Our DFT code, r²SCAN single point with density of states (4 atoms, 2,592 k-points, spin-polarised): 15 s on 16 vCPUs (AMD EPYC).", "Our DFT code, r²SCAN+SOC single point with density of states (4 atoms, 2,592 k-points): 36 s on 16 vCPUs (AMD EPYC).", "Together these used 1.9 vCPU-hours."]}}